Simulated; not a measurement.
{"material": "amorphous SiO₂/largely crystalline HfO₂ with an oxide layer of 50% Gd and 50% Ho", "family": "dipole layers between amorphous silica and largely crystalline hafnia", "design": {"dopant": "Ho", "codopant": "Gd", "share": 50}, "added_cations_1e14_per_cm2": {"Gd": 3.63, "Ho": 3.63}, "method": "Learned potentials made this structure. NEP89 quenched the two films, and PET-MAD relaxed them, and then, with every mass set to 25 u, melted the middle of the stack at 5000 K, held it at 3200 K for 4.5 ps, cooled it to 1400 K in 9 ps and then to 100 K, and relaxed it. r²SCAN in VASP at 420 eV (PAW, Γ point, dipole correction) then relaxed it for up to 12 steps, towards 0.12 eV/Å. Atoms tagged 0 stayed where the potentials put them, and those tagged 2 moved as one body. A threshold shift is the vacuum step of a blank, which is the same stack with a layer of HfO₂, less this stack's. The learned potential is poor for open 4f shells, so it melted Y in place of Gd, and only the DFT relaxation tells the two apart. There Gd is trivalent, with its 4f electrons held in the core, so their levels are left out of the gap. The learned potential is poor for open 4f shells, so it melted Y in place of Ho, and only the DFT relaxation tells the two apart. There Ho is trivalent, with its 4f electrons held in the core, so their levels are left out of the gap. Our DFT code has no PAW file of Eu, Gd or Yb with 4f in the core, so VASP calculated these cells. The undoped ones are our DFT code's.", "check_against_measurements": "This method missed its check: for six elements, differences between mean shifts were 0.32 V off, where 0.25 was allowed and predicting no change gives 0.44. That supports a large change's direction, and not its size. The other quantities are unchecked. Measured with Gd alone, in other stacks: about −0.35 V from a cap of unknown dose, though +0.11 V without the gate's silicon overlayer (Caraveo-Frescas et al., Applied Physics Letters, 2012). No measured shift was compared for Ho.", "limits": "There is no silicon channel, gate metal or fixed charge, and the layer was put at the interface by hand. The potentials have no explicit long-range electrostatics. PET-MAD's energies favour large dipoles more than r²SCAN's do, so it probably exaggerates differences between layers. The slab's free faces can set its gap. The melt's height is fixed by an assumed volume for each oxide, which the added thickness mostly repeats.", "note": "This is one small glass. Its step scatters from glass to glass by 0.6 to 1.2 V, depending on the layer, so only the mean of many is a prediction. A state's shares are of its weight inside VASP's PAW spheres, and another division would give other shares.", "caution": "Some of these results are doubtful; see the notes after them.", "zero_of_the_shifts": "The blank only adds HfO₂ to HfO₂, which should shift nothing, yet its vacuum step lies 0.26 ± 0.05 V from that of the stack with no layer, for an unknown cause. So the zero of these shifts is unsure by about that much, and those from the blank were mostly more negative than the measured ones.", "threshold_shift_of_all_cells_V": {"mean": -0.358, "standard_error": 0.07, "cells": 127, "mean_from_the_stack_with_no_layer": -0.099}, "r2SCAN": {"vacuum_step_hafnia_less_silica_eV": -1.523, "slab_gap_eV": 4.212, "highest_filled_state_shares": {"O": 0.95, "Si": 0.0, "Hf": 0.0, "Gd": 0.02, "Ho": 0.02}, "lowest_empty_state_shares": {"O": 0.22, "Si": 0.0, "Hf": 0.31, "Gd": 0.39, "Ho": 0.08}, "threshold_shift_V": 0.756, "largest_force_left_eV_per_angstrom": 0.41, "dopants": {"Gd": {"effective_coordination_number": 5.06, "oxygen_bond_angstrom": 2.285, "share_of_its_oxygens_on_Si": 0.43, "share_of_its_oxygens_on_Hf": 0.57}, "Ho": {"effective_coordination_number": 5.19, "oxygen_bond_angstrom": 2.266, "share_of_its_oxygens_on_Si": 0.42, "share_of_its_oxygens_on_Hf": 0.47}}, "Si_O_Si_bridges": 42, "oxygens_on_one_Si": 12, "O_O_bonds": 0}, "structure_from_the_learned_potentials": {"cell_angstrom": [10.5, 10.5, 30.0], "elements": "O Si Si O O Si Si O O Si O O O O O O Si Si O O O O O Si O O O O O Si O O Si Si Si O O O O O Si O Si O O Si O Si O O O O O O Si Si Si O Si O Si O O O O O Si Si Si O O O O O Hf O O O O O Hf O Hf O Hf O O O O Hf O O O O O Hf O Hf Hf O Hf O O Hf Hf O O O O Hf O O Hf O O Hf Hf O Hf Hf O Hf Hf O O O Hf O O O O Hf O Hf O O Hf Hf O O O O O O O Gd O O O Ho O Gd Gd O Ho Ho O O O Gd Ho O O O", "tags": "10001001011011011111001100001111101001110010110010011001110010110010011122221221212122121122222112222121121211221221121211111121211221122211111111111111111111111111", "positions_angstrom": [[1.749, 2.982, 11.211], [0.858, 0.258, 6.863], [0.683, 7.931, 6.515], [0.767, 7.976, 8.146], [5.912, 4.076, 16.564], [5.648, 7.048, 6.77], [1.409, 3.101, 6.928], [4.691, 7.676, 13.039], [6.904, 7.275, 5.718], [2.994, 10.248, 10.952], [10.448, 9.494, 12.632], [8.52, 2.298, 8.391], [4.835, 6.369, 16.232], [5.889, 0.384, 12.516], [2.857, 6.079, 8.235], [2.338, 0.148, 12.417], [1.51, 5.725, 14.386], [5.962, 5.393, 15.599], [8.802, 7.721, 11.585], [2.034, 9.093, 10.342], [10.346, 3.455, 6.67], [1.143, 9.414, 5.981], [2.066, 4.994, 13.047], [9.352, 9.226, 11.452], [4.306, 6.373, 6.114], [8.108, 4.556, 7.169], [7.948, 8.412, 7.802], [8.141, 2.042, 5.918], [8.192, 10.327, 11.605], [7.696, 2.624, 9.744], [7.663, 5.437, 11.914], [1.544, 5.46, 10.507], [4.765, 7.685, 11.453], [8.178, 8.204, 6.182], [6.685, 0.179, 11.093], [1.36, 10.481, 8.386], [1.685, 6.778, 5.987], [3.178, 1.165, 10.101], [6.452, 9.671, 9.797], [2.179, 5.136, 15.778], [8.206, 0.493, 6.471], [6.148, 6.028, 7.918], [9.442, 2.756, 12.297], [6.993, 0.261, 7.566], [0.61, 2.991, 18.886], [0.827, 0.29, 13.101], [1.627, 2.932, 8.515], [8.802, 3.104, 6.994], [9.999, 9.408, 9.986], [5.395, 8.51, 7.499], [6.852, 3.969, 9.42], [8.903, 2.618, 10.805], [3.865, 6.621, 10.609], [9.749, 0.4, 6.985], [2.838, 5.842, 6.641], [2.58, 2.699, 9.842], [7.708, 6.67, 10.943], [6.264, 7.408, 10.892], [6.639, 9.308, 8.234], [1.596, 1.596, 6.295], [1.274, 4.443, 11.747], [2.412, 4.269, 6.355], [4.3, 9.304, 11.157], [6.596, 1.626, 10.353], [9.667, 7.594, 5.992], [8.064, 9.692, 5.476], [3.013, 5.557, 9.762], [0.899, 9.18, 9.236], [7.376, 5.182, 8.486], [8.213, 6.182, 9.458], [10.238, 4.214, 12.241], [3.601, 3.998, 9.756], [4.652, 6.532, 22.712], [4.322, 8.282, 24.523], [3.174, 10.032, 24.097], [7.131, 4.782, 24.477], [7.453, 6.165, 15.715], [9.575, 8.285, 24.52], [7.174, 10.036, 22.518], [0.71, 4.741, 20.928], [0.51, 1.282, 22.991], [5.804, 9.325, 15.801], [5.766, 4.781, 22.999], [9.172, 4.428, 17.411], [3.176, 3.032, 24.095], [1.879, 4.788, 24.473], [3.27, 1.484, 20.492], [7.18, 6.526, 22.516], [10.245, 7.014, 16.792], [7.01, 9.981, 20.061], [4.65, 3.032, 22.704], [4.648, 10.035, 22.713], [9.901, 6.536, 22.708], [1.877, 1.282, 24.463], [9.574, 4.788, 24.524], [2.145, 10.132, 20.191], [3.924, 9.929, 19.062], [8.43, 6.532, 24.1], [5.765, 1.284, 23.002], [9.572, 1.278, 24.519], [8.428, 3.033, 24.105], [8.338, 4.775, 20.84], [1.924, 3.036, 22.511], [1.962, 3.026, 20.406], [8.228, 7.204, 17.34], [7.18, 3.033, 22.519], [6.439, 0.615, 18.303], [9.9, 3.036, 22.715], [8.864, 10.353, 20.002], [0.426, 5.208, 16.784], [9.894, 10.032, 22.702], [7.133, 8.282, 24.469], [10.037, 1.122, 18.992], [1.924, 10.029, 22.51], [1.929, 6.532, 22.511], [7.0, 3.204, 20.529], [7.15, 6.44, 20.33], [4.319, 1.287, 24.523], [7.425, 10.216, 16.622], [3.176, 6.531, 24.098], [3.182, 4.513, 19.963], [4.648, 1.392, 19.015], [2.124, 6.375, 20.141], [8.265, 2.94, 13.384], [8.896, 6.61, 19.219], [1.152, 0.0, 18.476], [0.515, 4.786, 22.996], [9.022, 1.02, 17.296], [1.881, 8.284, 24.468], [7.146, 8.745, 18.212], [1.455, 8.271, 20.594], [8.428, 10.032, 24.099], [7.13, 1.286, 24.478], [9.743, 4.616, 19.461], [6.272, 8.243, 20.82], [4.321, 4.778, 24.518], [0.514, 8.286, 22.992], [5.762, 8.284, 22.999], [1.474, 7.326, 14.353], [6.097, 1.258, 20.813], [5.858, 4.884, 20.874], [0.944, 5.703, 18.663], [0.74, 1.192, 20.846], [4.172, 1.259, 14.641], [8.586, 2.73, 19.399], [2.687, 1.028, 16.099], [7.021, 1.46, 15.617], [6.447, 6.188, 18.471], [6.102, 4.646, 14.154], [0.681, 8.722, 15.72], [5.832, 3.132, 18.909], [4.512, 8.326, 17.4], [8.356, 5.136, 13.802], [10.441, 5.209, 14.72], [4.56, 9.595, 14.038], [6.02, 2.3, 13.972], [0.003, 1.605, 12.682], [3.506, 2.243, 17.697], [2.966, 9.345, 16.11], [7.523, 2.782, 17.323], [4.603, 4.955, 18.215], [3.515, 6.908, 18.846], [1.007, 0.249, 14.703], [8.808, 8.871, 16.137]]}, "structure_after_r2SCAN": {"cell_angstrom": [10.5, 10.5, 30.0], "elements": "O Si Si O O Si Si O O Si O O O O O O Si Si O O O O O Si O O O O O Si O O Si Si Si O O O O O Si O Si O O Si O Si O O O O O O Si Si Si O Si O Si O O O O O Si Si Si O O O O O Hf O O O O O Hf O Hf O Hf O O O O Hf O O O O O Hf O Hf Hf O Hf O O Hf Hf O O O O Hf O O Hf O O Hf Hf O Hf Hf O Hf Hf O O O Hf O O O O Hf O Hf O O Hf Hf O O O O O O O Gd O O O Ho O Gd Gd O Ho Ho O O O Gd Ho O O O", "tags": "10001001011011011111001100001111101001110010110010011001110010110010011122221221212122121122222112222121121211221221121211111121211221122211111111111111111111111111", "positions_angstrom": [[1.796, 2.852, 11.156], [0.858, 0.258, 6.863], [0.683, 7.931, 6.515], [0.767, 7.976, 8.146], [6.533, 3.069, 16.341], [5.648, 7.048, 6.77], [1.409, 3.101, 6.928], [4.678, 7.58, 12.954], [6.904, 7.275, 5.718], [3.075, 10.171, 10.896], [10.506, 9.397, 12.681], [8.52, 2.298, 8.391], [5.263, 5.313, 16.483], [5.939, 0.215, 12.55], [2.857, 6.079, 8.235], [2.481, 0.033, 12.393], [1.715, 5.754, 14.143], [6.381, 4.548, 15.631], [8.77, 7.741, 11.57], [2.047, 9.057, 10.322], [10.346, 3.455, 6.67], [1.143, 9.414, 5.981], [2.196, 4.924, 12.847], [9.399, 9.217, 11.486], [4.306, 6.373, 6.114], [8.108, 4.556, 7.169], [7.948, 8.412, 7.802], [8.141, 2.042, 5.918], [8.27, 10.355, 11.662], [7.701, 2.608, 9.764], [7.735, 5.433, 11.93], [1.498, 5.331, 10.392], [4.764, 7.61, 11.366], [8.178, 8.204, 6.182], [6.745, 0.134, 11.118], [1.36, 10.481, 8.386], [1.685, 6.778, 5.987], [3.252, 1.092, 10.037], [6.574, 9.632, 9.815], [2.648, 5.357, 15.449], [8.206, 0.493, 6.471], [6.148, 6.028, 7.918], [9.582, 2.522, 12.284], [6.993, 0.261, 7.566], [1.359, 1.908, 18.632], [1.01, 0.119, 13.132], [1.627, 2.932, 8.515], [8.802, 3.104, 6.994], [10.022, 9.426, 10.016], [5.395, 8.51, 7.499], [6.852, 3.969, 9.42], [8.925, 2.515, 10.827], [3.823, 6.541, 10.597], [9.749, 0.4, 6.985], [2.838, 5.842, 6.641], [2.635, 2.617, 9.789], [7.729, 6.646, 10.925], [6.256, 7.305, 10.807], [6.639, 9.308, 8.234], [1.596, 1.596, 6.295], [1.32, 4.316, 11.645], [2.412, 4.269, 6.355], [4.37, 9.204, 10.981], [6.616, 1.593, 10.394], [9.667, 7.594, 5.992], [8.064, 9.692, 5.476], [3.004, 5.484, 9.726], [0.899, 9.18, 9.236], [7.376, 5.182, 8.486], [8.25, 6.155, 9.448], [10.32, 4.034, 12.22], [3.63, 3.938, 9.722], [5.524, 5.441, 22.514], [5.194, 7.191, 24.325], [4.046, 8.941, 23.899], [8.003, 3.691, 24.278], [7.813, 5.386, 15.761], [10.447, 7.194, 24.322], [8.046, 8.944, 22.319], [1.518, 3.626, 20.698], [1.382, 0.191, 22.792], [6.11, 8.455, 15.816], [6.639, 3.69, 22.8], [10.026, 3.698, 17.128], [4.049, 1.941, 23.896], [2.751, 3.696, 24.275], [4.081, 0.338, 20.541], [8.052, 5.435, 22.317], [10.918, 6.663, 16.961], [7.797, 8.912, 19.927], [5.522, 1.941, 22.506], [5.52, 8.944, 22.514], [10.773, 5.445, 22.509], [2.75, 0.191, 24.265], [10.446, 3.696, 24.325], [2.842, 9.116, 20.072], [4.522, 8.979, 18.836], [9.302, 5.442, 23.902], [6.637, 0.193, 22.804], [10.444, 0.187, 24.32], [9.3, 1.942, 23.907], [9.229, 3.657, 20.599], [2.796, 1.945, 22.312], [2.858, 1.947, 20.075], [8.847, 6.277, 17.297], [8.052, 1.942, 22.321], [7.085, -0.477, 18.222], [10.772, 1.945, 22.517], [9.624, 9.392, 19.9], [1.097, 4.909, 16.596], [10.766, 8.941, 22.504], [8.005, 7.191, 24.271], [10.728, 0.095, 18.812], [2.796, 8.938, 22.312], [2.801, 5.441, 22.312], [7.869, 2.14, 20.307], [8.091, 5.374, 20.221], [5.191, 0.196, 24.324], [7.83, 9.258, 16.456], [4.048, 5.44, 23.9], [3.991, 3.574, 20.02], [5.414, 0.355, 19.036], [2.875, 5.346, 20.075], [8.504, 2.668, 13.48], [9.746, 5.633, 19.12], [1.87, -0.945, 18.268], [1.387, 3.695, 22.798], [9.731, -0.159, 17.076], [2.753, 7.193, 24.269], [7.988, 7.791, 18.157], [2.123, 7.252, 20.501], [9.3, 8.941, 23.901], [8.003, 0.196, 24.28], [10.624, 3.577, 19.174], [7.135, 7.155, 20.676], [5.193, 3.687, 24.319], [1.386, 7.195, 22.794], [6.635, 7.192, 22.8], [1.484, 7.325, 14.009], [6.886, 0.216, 20.65], [6.734, 3.798, 20.665], [1.802, 4.714, 18.454], [1.522, 0.159, 20.628], [4.529, 0.836, 15.036], [9.374, 1.74, 19.035], [2.938, 0.438, 16.406], [7.546, 0.521, 15.473], [7.367, 5.106, 18.382], [6.3, 4.124, 14.089], [0.701, 8.446, 15.586], [6.664, 2.059, 18.709], [4.588, 7.415, 17.116], [8.614, 4.91, 13.714], [10.766, 5.063, 14.67], [4.806, 9.262, 14.207], [6.325, 1.828, 14.184], [0.203, 1.445, 12.678], [3.97, 1.501, 18.222], [3.331, 8.843, 15.866], [8.362, 1.913, 16.984], [5.461, 4.018, 18.415], [4.304, 5.98, 18.935], [1.278, 0.025, 14.732], [9.064, 7.871, 15.727]]}, "notes_on_the_results": {"known_limit": "Where our DFT code holds a lanthanide's 4f shell in the core, it uses pslibrary's PAW files with an added f projector. That projector was set by agreement with VASP, so a repeat in VASP isn't wholly independent. "}, "run_times": ["melt and quench of 2 cells with the learned potential PET-MAD, 64 runs (164 atoms): 2,110 to 5,670 s each on 4 vCPUs (AMD EPYC, Intel Xeon).", "r²SCAN relaxation in VASP, 128 runs (164 atoms): 1,532 to 10,243 s each on 16 vCPUs (AMD EPYC, Intel Xeon).", "HSE06 single point in VASP, 4 runs (164 atoms): 1,679 to 2,540 s each on 16 vCPUs (AMD EPYC, Intel Xeon)."]}